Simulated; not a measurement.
{"formula": "Y2MgRuC", "space_group": "P4/mmm", "property": "optical response and colour of a metal", "method": {"name": "r²SCAN", "program": "dft", "known_error": "In our tests on 21 metals, its reflectance near 633 nm missed the measured one by 4 percentage points in the median, but by 19 to 28 in copper, TiN and AuAl₂, and in an earlier test by 38 in VN."}, "notes": ["The spectrum is that of independent particles, without local fields or spin–orbit coupling. The free electrons' damping isn't calculated, but taken as 0.1 eV. The transitions between bands are smeared by 0.1 eV, and their lifetimes, which would smooth peaks and dips, are left out.", "A reflectance is a flat surface's at normal incidence, and the colour is that of its mirror reflection in daylight. They and ε are means over polarisations. The film is free-standing and has that mean ε, and the sunlight is AM1.5G. The sphere is far smaller than the wavelength, and a value for a range is a mean over photon energy.", "The lowest plasmon is taken as the first energy at which ε₁ rises through zero with an ε₂ under 2, or under 5 if that zero is sharp. The strongest peak of energy loss can lie far higher. Over 8 eV ε₁ often grazes zero, so the plasmon can be many eV wide, and another zero could have counted. Its energy hasn't been tested against measurement."], "values": {"unscreened_plasma_energy_of_free_electrons_eV": 3.1, "least_unscreened_plasma_energy_over_polarisations_eV": 2.95, "polarisation_of_plasmon_and_onset": "along c", "lowest_plasmon_eV": 14.71, "interband_onset_eV": null, "reflectance_percent": {"450 nm": 51, "550 nm": 50, "633 nm": 54, "650 nm": 54}, "permittivity_at_633_nm": {"ε1": 0.02, "ε2": 21}, "interband_ε2": {"0.5 eV": 18, "0.75 eV": 27, "1 eV": 24, "1.25 eV": 19, "1.5 eV": 22, "2 eV": 20, "3 eV": 9.7, "5 eV": 5.9}, "colour_CIELAB": {"L*": 77, "a*": 3, "b*": 1, "C*": 3}, "sunlight_absorbed_by_an_opaque_piece_percent": 48, "daylight_through_a_10_nm_film_percent": 26, "width_of_hyperbolic_range_eV": 0.0, "absorption_of_a_small_sphere_in_water_um2_per_um3": {"400 to 700 nm": 17, "700 to 1350 nm": 4.8}, "mean_interband_ε2_from_800_to_2500_nm": 23}, "structure": {"cell": {"a": 5.031, "c": 3.924}, "sites": [["Y", "2e", 0, 0.5, 0.5], ["Mg", "1a", 0, 0, 0], ["Ru", "1c", 0.5, 0.5, 0], ["C", "1d", 0.5, 0.5, 0.5]], "relaxed_in": "r²SCAN", "starting_structure": "a calculated one from the Alexandria database"}, "ground_state": {"method": "r²SCAN", "program": "dft", "energy_above_hull_meV_per_atom": 0, "magnetic_order": "none"}, "notes_on_the_results": {"notes": ["The free electrons' plasma energy is 3.10 eV (2.9 across c and 3.4 along c). The plasmon is given for light polarised along c, where the crystal conducts best. That polarisation's ε₁ first rises through zero at 0.45 eV, but with an ε₂ of 25 that is too damped to count as a plasmon. The lowest zero that is sharp, or has little loss, is the plasmon at 14.71 eV.", "Up to 8 eV, the mean ε₂ of the transitions between bands has local peaks of 31 at 0.8 eV, 25 at 1.7 eV and 6.8 at 6.0 eV. For light polarised along c, the ε₂ of the transitions between bands is already over 1 at 0.3 eV, the lowest energy that is looked at, so no onset is given. A clear window, in which it stays under 1 just above the plasmon, is looked for only where the plasmon lies under 5 eV.", "At 633 nm, by axis, ε is −0.26 + 18i across c and 0.57 + 27i along c. Depending on the polarisation, it reflects 52% across c and 58% along c, a contrast of 5 points by the unrounded values.", "The absorption of a small sphere of it in water has no strong, clear peak between 0.5 and 5 eV, but rises to 74 μm² per μm³ by 5 eV. The sphere's plasmon needs ε₁ near −3.5 and a small ε₂.", "From 2.25 eV to 3.63 eV, ε₁ is negative for one polarisation and positive for another, and that is the widest of several such stretches. But to count as hyperbolic it has to be larger in size than ε₂ in both, and no such range is 0.05 eV wide. Within that stretch it comes nearest at 3.44 eV, where ε is 1.6 + 9.4i across c and −3.7 + 7.3i along c."]}, "run_times": {"this_property": ["r²SCAN single point with independent-particle optics (5 atoms, 588 k-points, 294-point k-mesh for the optics, 73 bands, k·p interpolation between the k-points): 26 s on 4 vCPUs (AMD EPYC)."]}}